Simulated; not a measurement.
{"formula": "Fe7Co", "space_group": "P2/m", "property": "orbital make-up of the electronic states", "method": {"name": "r²SCAN, with Löwdin's projections of the states", "program": "our DFT code", "known_error": "In our tests on 61 crystals, our DFT code and VASP agreed within 0.05 eV on a centre and 1 point on a share nine times in ten, but another choice of orbitals often changes a share by 10 to 60% of itself, and typically moves a centre by 0.1 eV, or by 0.3 for an early metal's d and 0.7 for a metal's p."}, "notes": ["Our DFT code projects the states on free atoms' orbitals, made orthogonal by Löwdin's method, and our own script averages over energy, so counts and shares are approximate.", "A shell's centre is the mean energy of the middle 80% of its filled states, over all its element's atoms, and its marks are the means around their 10% and 90% points. Its count includes its share of the bonds, so a formally empty shell has one too.", "Energies are from the Fermi level, and states are counted down to −12 eV. A shell may have gaps between its marks, so its centre is a mean and needn't be a level. Weight in a distant band can pull a mark far out, and the centre too.", "Densities of states are of both spins, and are converged to about 5%, except beside narrow peaks and in dips. Those at the Fermi level are averaged over about 0.1 eV, so beside a steep edge they take in its tail.", "The rest of the states lies in shells that aren't named, such as most elements' outer s, or in no orbital, as between the atoms. Most metals' empty p shells aren't projected on, so their neighbours' counts and shares take in part of that weight.", "The remaining notes are on the crystal's structure and ground state.", "r²SCAN puts the magnetic metals Cr, Fe and Co too low in energy beside many of their compounds, so one that has been made can seem unstable, most of all where that element is among its competing phases.", "r²SCAN can give a metal moments that are too large, or that the real one lacks, and can choose the wrong order."], "caution": "The crystal's structure or ground state is in some doubt; see the notes after the results.", "structure": {"cell": {"a": 2.481, "b": 8.028, "c": 4.725, "beta": 100.11}, "sites": [["Fe", "1a", 0, 0, 0], ["Fe", "1b", 0, 0.5, 0], ["Fe", "1g", 0.5, 0, 0.5], ["Fe", "4o", 0.2559, 0.2518, 0.7493], ["Co", "1h", 0.5, 0.5, 0.5]], "relaxed_in": "r²SCAN", "starting_structure": "a calculated one from the Alexandria database"}, "values": {"filled_shells": {"Fe 3d": {"electrons_per_atom": 6.8, "centre_eV": -2.34, "lower_mark_eV": -4.5, "upper_mark_eV": -0.7}, "Co 3d": {"electrons_per_atom": 7.7, "centre_eV": -2.66, "lower_mark_eV": -4.6, "upper_mark_eV": -1.1}}, "states_at_the_fermi_level_per_eV_per_atom": 0.63, "mean_states_per_eV_per_atom_in_ranges_from_the_fermi_level": {"−1.5 to 0 eV": 1.42, "−0.3 to 0 eV": 0.75, "0 to 0.3 eV": 0.46, "0 to 1.5 eV": 0.51}, "shares_at_the_fermi_level_percent": {"Fe 3d": 82, "Co 3d": 6, "the rest": 12}, "states_at_the_fermi_level_per_eV_per_atom_of_its_element": {"Fe 3d": 0.59, "Co 3d": 0.3}}, "ground_state": {"method": "r²SCAN", "program": "our DFT code", "energy_above_hull_meV_per_atom": 17, "magnetic_order": "ferromagnetic"}, "notes_on_the_results": {"notes": ["Within 1.5 eV of the Fermi level the density of states, per eV and atom and averaged over about 0.1 eV, is highest (1.89) at the lower end of that range. Within 1.5 eV of the Fermi level it is lowest (0.30) at +0.40 eV.", "The remaining notes are on the crystal's structure and ground state.", "Another structure of this formula, one from the Materials Project in space group Im-3m, lies 8 meV per atom below the crystal."]}, "run_times": {"this_property": ["Our DFT code, r²SCAN single point with density of states (8 atoms, 560 k-points, 3,024-point k-mesh for the density of states, spin-polarised): 1.7 min on 16 vCPUs (AMD EPYC)."]}}